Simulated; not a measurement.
{"formula": "Sc8CoPt2", "space_group": "C2/m", "property": "magnetic moments under pressure", "method": {"name": "r²SCAN, from cells of slightly less and more volume with the shape and atoms relaxed, at 0 K", "program": "dft", "known_error": "In our tests of r²SCAN on three strongly magnetic metals, the net moment's fall with pressure was within 12% of the measured one in two of them, but three times too small in YFe₂, and in 29 crystals whose d ln m/d ln V was 1 or more, another meta-GGA found no magnetic order in half, and typically differed by a factor of two in the rest."}, "notes": ["The values leave out spin–orbit coupling.", "The remaining notes are on the crystal's structure and ground state.", "r²SCAN puts the magnetic metals Cr, Fe and Co too low in energy beside many of their compounds, so one that has been made can seem unstable, most of all where that element is among its competing phases.", "r²SCAN can give a metal moments that are too large, or that the real one lacks, and can choose the wrong order."], "structure": {"cell": {"a": 15.87, "b": 4.69, "c": 6.348, "beta": 109.28}, "sites": [["Sc", "4i", 0.0976, 0, 0.4406], ["Sc", "4i", 0.163, 0, 0.9561], ["Sc", "4i", 0.3015, 0, 0.7081], ["Sc", "4i", 0.4726, 0, 0.2087], ["Co", "2a", 0, 0, 0], ["Pt", "4i", 0.3181, 0, 0.3064]], "relaxed_in": "r²SCAN", "starting_structure": "a guess, made by putting other elements into another crystal's structure, and relaxing or resizing it with learned potentials"}, "values": {"log_moment_slope_with_log_volume": 4.1, "hydrostatic_bulk_modulus_GPa": 81.2}, "ground_state": {"method": "r²SCAN", "program": "dft", "energy_above_hull_meV_per_atom": 5, "magnetic_order": "ferrimagnetic"}, "notes_on_the_results": {"notes": ["With 2% less and more volume (steps of 0.02 in ln V), and the shape and atoms relaxed, in the same magnetic order, the pressure changes by +1.69 and −1.56 GPa, which is a bulk modulus of 81.2 GPa. Each 1% of volume changes a by 0.38%, b by 0.26% and c by 0.34%, and the angles too.", "The integral of the spin density's size, which is 0.24 μB per atom, changes by −8.60% when squeezed and by +7.81% when stretched, so d ln m/d ln V is 4.10. The net moment changes by −0.052 and +0.048 μB per formula unit."]}, "run_times": {"this_property": ["r²SCAN relaxation in a fixed cell, 7 runs (11 atoms, 432 k-points, spin-polarised): from 40 s (2 steps) to 3.6 min (4 steps) on 16 vCPUs, summing to 11 min."]}}